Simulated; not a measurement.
{"formula": "In7GeIrO8", "space_group": "F-43m", "property": "core-level binding energy in X-ray photoemission", "of": {"line": "O 1s"}, "method": {"name": "HSE06 without the valence electrons' spin–orbit coupling, with a core electron taken out of one atom in a supercell of 68 atoms, and the valence electrons relaxed (ΔSCF)", "program": "dft", "known_error": "In our tests without moments, this calculation in HSE06 missed 25 measured lines of B to Ti by 0.45 eV on average, mostly on the low side."}, "notes": ["The hole leaves the supercell charged. The DFT code adds 0.29 eV for its periodic images, with the electrons' permittivity of 6.9 that it gives in r²SCAN.", "Counted from the valence band's top, an energy tells as much of that top as of the atom's charge, and a spectrum that is counted from the Fermi level would lie higher.", "The sites of O are numbered as the structure lists them, and a value without a site is the mean over its atoms.", "The energies are the calculation's own, with no measured line to set their scale. In the supercell, the DFT code's search for a lower state of the electrons was off. Satellites, vibrations and surfaces are left out.", "The remaining notes are on the crystal's structure and ground state.", "The gap of an oxide of Zn, Cd, In or tetravalent Sn in r²SCAN is often half the real one."], "structure": {"cell": {"a": 10.162}, "sites": [["In", "4a", 0, 0, 0], ["In", "24g", 0.5007, 0.25, 0.25], ["Ge", "4b", 0.5, 0.5, 0.5], ["Ir", "4c", 0.25, 0.25, 0.25], ["O", "16e", 0.6011, 0.6011, 0.6011], ["O", "16e", 0.8796, 0.8796, 0.8796]], "relaxed_in": "r²SCAN", "starting_structure": "a calculated one from the Materials Project"}, "values": {"binding_energy_from_the_valence_band_top_eV": 528.36, "binding_energy_from_the_valence_band_top_by_site_eV": {"O1": 528.39, "O2": 528.33}, "counted_from": "the valence band's top"}, "ground_state": {"method": "r²SCAN", "program": "dft", "energy_above_hull_meV_per_atom": 0, "magnetic_order": "none"}, "notes_on_the_results": {"notes": ["The same calculation in plain r²SCAN gives a mean of 529.37 eV. Part of that difference is the core's own, and alike in all of the element's crystals."]}, "run_times": {"this_property": ["HSE06 single point (17 atoms, 32 k-points): 24 s on 16 vCPUs (AMD EPYC).", "r²SCAN DFPT permittivity and Born charges with their ground state (17 atoms, 5×5×5 k-mesh, 5×5×5 k-mesh for the density and further k-points of its own for the field's response): 56 s on 16 vCPUs (AMD EPYC).", "pydefect, image-charge correction: 2 s on 4 vCPUs (Intel Xeon).", "HSE06 ΔSCF core-level binding energy from a ground state and a spin-polarised core-hole run, 2 runs (68 atoms, 2×2×2 k-mesh): 15 to 18 min each on 32 vCPUs (AMD EPYC).", "r²SCAN single point (17 atoms, 32 k-points): 7 s on 4 vCPUs (AMD EPYC).", "r²SCAN ΔSCF core-level binding energy from a ground state and a spin-polarised core-hole run, 2 runs (68 atoms, 2×2×2 k-mesh): 40 s to 2.3 min each on 16 vCPUs.", "Together these used 18 vCPU-hours."]}}